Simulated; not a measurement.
{"formula": "BiMnSbO6", "space_group": "P4_2nm", "property": "band gap", "method": {"name": "HSE06, without phonons or spin–orbit coupling", "program": "dft", "known_error": "In our tests HSE06 left no gap in two magnets that are measured to have one of about 1 eV or more."}, "notes": ["The calculation keeps the crystal's symmetry, so it could miss a gap that needs orbitals or charges to order, or atoms to pair.", "The remaining notes are on the crystal's structure and ground state.", "r²SCAN+U can choose the wrong magnetic order, or give one to a crystal that really has none."], "caution": "The crystal's structure or ground state is in some doubt; see the notes after the results.", "structure": {"cell": {"a": 4.773, "c": 9.79}, "sites": [["Bi", "2a", 0, 0, 0], ["Mn", "2a", 0, 0, 0.3298], ["Sb", "2a", 0, 0, 0.6659], ["O", "4c", 0.1844, 0.1844, 0.5053], ["O", "4c", 0.197, 0.197, 0.8219], ["O", "4c", 0.2056, 0.2056, 0.1691]], "relaxed_in": "r²SCAN+U (U = 1.7 eV on Mn)", "starting_structure": "a calculated one from the Alexandria database"}, "values": {"band_gap_eV": 0.0, "sizes_of_the_largest_moments_within_atomic_spheres_μB": {"Mn": 3.87}}, "ground_state": {"method": "r²SCAN+U", "program": "dft", "energy_above_hull_meV_per_atom": 158, "band_gap_eV": 0.0, "band_gap_with_spin_orbit_eV": 0.0, "magnetic_order": "antiferromagnetic", "kind_of_order_is_decided_in_this_method": false}, "notes_on_the_results": {"notes": ["The remaining notes are on the crystal's structure and ground state.", "The crystal lies 158 meV per atom above another structure of this formula, one built by analogy with a form of BiMnTeO₆, in space group P-31c.", "The crystal comes out as a metal with its U, which suits insulators: a U favours moments, and an order of charges or orbitals that would open a gap can be missed."]}, "run_times": {"this_property": ["HSE06 single point with band energies, 2 runs (36 atoms, 32 k-points, bands at 2 k-points, spin-polarised): 63 to 67 s each on 32 vCPUs (AMD EPYC).", "PBEsol+U single point, 2 runs (36 atoms, 9 k-points, spin-polarised): 15 to 24 s each on 4 vCPUs (Intel Xeon).", "PBEsol+U search for the lowest filling of the orbitals (36 atoms, 9 k-points, spin-polarised, light settings): 2.3 min on 4 vCPUs (Intel Xeon).", "Together these used 81 vCPU-minutes."]}}